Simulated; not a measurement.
{"formula": "Y2CrAlC", "space_group": "P4/mmm", "property": "altermagnetism and spin splitting", "method": {"name": "r²SCAN", "program": "dft", "known_error": "Its classing of a given order agreed with a second analysis for all 137 antiferromagnets in our tests, so it is as sure as the calculated order and structure."}, "notes": ["The remaining notes are on the crystal's structure and ground state.", "r²SCAN puts the magnetic metals Cr, Fe and Co too low in energy beside many of their compounds, so one that has been made can seem unstable, most of all where that element is among its competing phases.", "r²SCAN can give a metal moments that are too large, or that the real one lacks, and can choose the wrong order."], "values": {"is_altermagnet": false, "largest_spin_moment_within_a_sphere_μB": 2.28}, "structure": {"cell": {"a": 4.986, "c": 3.919}, "sites": [["Y", "2e", 0, 0.5, 0.5], ["Cr", "1a", 0, 0, 0], ["Al", "1c", 0.5, 0.5, 0], ["C", "1b", 0, 0, 0.5]], "relaxed_in": "r²SCAN", "starting_structure": "a calculated one from the Alexandria database"}, "ground_state": {"method": "r²SCAN", "program": "dft", "energy_above_hull_meV_per_atom": 61, "magnetic_order": "antiferromagnetic"}, "notes_on_the_results": {"notes": ["In the calculated order, spins are parallel out to 3.92 Å, and opposed in all of the Cr–Cr pairs at 4.99 Å and in all at 6.34 Å. The real crystal's pattern can be another.", "It isn't an altermagnet, since a translation takes one spin's atoms to the other's, which makes the two spins' bands the same at every k-point. None of the orders that were searched is one."]}}